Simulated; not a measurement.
{"formula": "GeSi3", "space_group": "P-4m2", "property": "a dopant's or impurity's charge states, levels and formation energy", "of": {"defect": "Er on Ge's site"}, "series": ["Guests on Ge's site in GeSi3 (P-4m2)", "Er on Ge's site in different crystals"], "results": {"r²SCAN": {"method": {"name": "r²SCAN supercell at one k-point, searched from several starting structures in PBEsol, corrected for its size, and set against HSE06's band edges, with the energies of the states that are stable or nearly so from a larger supercell of 96 atoms at four k-points, with the 4f electrons of Er held in the core, as many as Er³⁺ has", "program": "VASP 6.6.1 for the supercells and the alignment of the band edges, and our DFT code for the host's permittivities, gap in HSE06 and competing phases, with our own scripts for the search, the relaxations and the size correction", "known_error": "As it's run here, 23 levels of single acceptors were 0.20 eV from measured ones on average, or 48% of their mean depth, and mostly too deep. It gave no value for 1 more, which may be the harder ones. For impurities of all sorts it missed our pass mark in Ge, since it lacked over a fifth of the levels and it often mistook the change from one guest to another: 29 levels were 24% of the gap off on average, and mostly too high. The tests of the method as it's run here weren't blind: the calculation, and our rules for which values count, were refined after results on those cases had been seen, though nothing was fitted to them. With earlier builds and no larger supercell, a blind test missed our pass mark on 15 acceptors, whose depths were 0.20 eV from measured ones on average (75% of the mean depth), and mostly too large. Any level at which the 4f shell of Er gains or loses an electron is missing, and so is any charge that needs one. Formation energies were checked only for 8 interstitial 3d metals in Si, and were 0.43 eV (16%) from measured ones on average, and mostly too low.", "formation_energies": "They are VASP's, all raised by 0.03 eV, which is our DFT code's difference from it on single points at a charge of −1, each with its own elements. That is because VASP's PAW files here are lighter."}, "values": {"host_band_gap_in_HSE06_eV": 0.92, "stable_charges": [1, -1], "transition_levels": [{"charges": "+1/-1", "above_valence_band_eV": null, "below_conduction_band_eV": null}], "formation_energy_with_fermi_level_at_valence_band_top_eV": {"+1": null, "0": 2.64, "-1": 2.83, "-2": 4.31}, "formation_energy_with_fermi_level_in_mid_gap_eV": 2.37, "growth_for_these_energies": {"chemical_potentials_from_elements_at_0_K_eV": {"Er": 0.0, "Ge": 0.0}}}, "bader_charges": {"method": "Bader's partition of r²SCAN's density in our DFT code, on VASP's structures and spins, in units of e. They are usually much smaller than formal charges.", "doubt": "For this defect, or for many in silicon, our DFT code warned of the partition, or left some electrons in basins without a nucleus. So all these charges may be far off.", "by_the_cell's_charge": {"+1": {"guest": 1.49, "atom_that_it_replaces": -0.38, "nearest_neighbours": [{"element": "Si", "count": 4, "mean_charge": -0.3, "in_the_perfect_crystal": 0.17}]}, "−1": {"guest": 1.59, "atom_that_it_replaces": -0.38, "nearest_neighbours": [{"element": "Ge", "count": 1, "mean_charge": -0.58, "in_the_perfect_crystal": -0.38}, {"element": "Si", "count": 5, "mean_charge": -0.16, "in_the_perfect_crystal": 0.14}]}}}, "second_code": {"method": "Our DFT code repeated the stable states in r²SCAN as single points on VASP's structures and spins, with its own PAW files and its own energies of the elements. It then searched each for a lower electronic state, with the spin free and the atoms held. The structures, the band edges, any change in a larger supercell and any hydrogen-like estimate are taken from the first calculation, so those aren't checked.", "formation_energy_from_the_elements_in_mid_gap": {"VASP_eV": 2.34, "dft_eV": 2.37, "difference_as_percent": 1.2}, "search_by_charge": {"+1": "It found no state more than 0.05 eV lower.", "−1": "It found no state more than 0.05 eV lower."}}}, "HSE06": {"method": {"name": "HSE06 supercell at one k-point, with the atoms relaxed from where r²SCAN left them after a search in PBEsol, and corrected for its size, with r²SCAN's changes of energy in a larger supercell of 96 atoms at four k-points, with the 4f electrons of Er held in the core, as many as Er³⁺ has", "program": "Our DFT code, after the semilocal runs in VASP 6.6.1, with our own scripts for the search, the relaxations and the size correction", "known_error": "As it's run here, 22 levels of single acceptors were 0.12 eV from measured ones on average, or 29% of their mean depth. It gave no value for 2 more, which may be the harder ones. For impurities of all sorts it missed our pass mark in Ge, since it lacked over a fifth of the levels and it often mistook the change from one guest to another: 30 levels were 24% of the gap off on average, and mostly too high. The tests of the method as it's run here weren't blind: the calculation, and our rules for which values count, were refined after results on those cases had been seen, though nothing was fitted to them. Any level at which the 4f shell of Er gains or loses an electron is missing, and so is any charge that needs one."}, "values": {"host_band_gap_eV": 0.91, "stable_charges": null, "transition_levels": [{"charges": "+1/0", "above_valence_band_eV": null, "below_conduction_band_eV": null}, {"charges": "0/-1", "above_valence_band_eV": 0.34, "below_conduction_band_eV": 0.57, "doubt": "Its hole may be widely spread, which in so small a cell makes it too deep"}]}}, "DD-RSH-CAM": {"method": {"name": "DD-RSH-CAM supercell at one k-point, with the atoms relaxed from where r²SCAN left them after a search in PBEsol, and corrected for its size, with r²SCAN's changes of energy in a larger supercell of 96 atoms at four k-points, with the 4f electrons of Er held in the core, as many as Er³⁺ has", "program": "Our DFT code, after the semilocal runs in VASP 6.6.1, with our own scripts for the search, the relaxations and the size correction", "known_error": "As it's run here, 20 levels of single acceptors were 0.53 eV from measured ones on average, or 122% of their mean depth, and mostly too deep. We count that as a miss. It gave no value for 4 more, which may be the harder ones. For impurities of all sorts it missed our pass mark in Ge, since it lacked over a fifth of the levels and it often mistook the change from one guest to another: 30 levels were 23% of the gap off on average, and mostly too high. The tests of the method as it's run here weren't blind: the calculation, and our rules for which values count, were refined after results on those cases had been seen, though nothing was fitted to them. Any level at which the 4f shell of Er gains or loses an electron is missing, and so is any charge that needs one."}, "values": {"host_band_gap_eV": 0.86, "stable_charges": [1, 0, -1], "transition_levels": [{"charges": "+1/0", "above_valence_band_eV": 0.23, "below_conduction_band_eV": 0.63, "doubt": "One of its states may have a widely spread carrier, so it is less sure"}, {"charges": "0/-1", "above_valence_band_eV": 0.3, "below_conduction_band_eV": 0.57, "doubt": "Its hole may be widely spread, which in so small a cell makes it too deep"}]}}}, "agreement": "The functionals r²SCAN and DD-RSH-CAM agree that this defect can turn positive (a donor level) or negative (an acceptor level), but not on its charges: in r²SCAN it is stable at a charge of +1 and −1; in DD-RSH-CAM at +1, 0 and −1. A level counts here however deep it is, and needn't dope the crystal. The defect has no settled list of charges in HSE06. The one level that can be compared is (0/−1): HSE06 and DD-RSH-CAM put it 37% and 35% of the way up their gaps, and differ by 2% of the gap. Levels that aren't settled in r²SCAN and HSE06 are left out of this comparison, and may differ more. These results aren't independent: the hybrids start from r²SCAN's structures and spins, or from each other's, and try no other charge, and r²SCAN takes HSE06's band edges.", "formation_energy_from_the_elements_in_mid_gap": {"about": "The guest comes from its element at 0 K, and any atom that it replaces returns to its own, so no compound limits their chemical potentials. The Fermi level is in the middle of HSE06's gap, and each method has its own lowest charge there. The elements have r²SCAN's structures and magnetic orders in each method, but for weak moments and moves worth under 0.05 eV, and any change that r²SCAN found in a larger supercell is added in each. Unless it's noted otherwise, the r²SCAN and rev-vdW-DF2 values are VASP's, shifted by our DFT code's difference from it on single points in r²SCAN. The HSE06 value comes from the same code and supercells as its levels, with no dispersion forces. The rev-vdW-DF2 value comes from single points in VASP on r²SCAN's structures and spins, at each charge within 0.5 eV of the lowest in r²SCAN. HSE06's and rev-vdW-DF2's formation energies haven't been checked against measurements. The 4f electrons of Er are held in the core, in the metal too, which may move all these values alike by some tenths of an eV.", "r²SCAN": {"program": "VASP, shifted towards our DFT code", "charge": -1, "energy_eV": 2.37}, "HSE06": {"no_value": "It isn't settled in this method."}, "rev-vdW-DF2": {"program": "VASP, shifted towards our DFT code", "charge": -1, "energy_eV": 2.13}, "agreement": {"on_the_sign": "they agree", "spread_eV": 0.24, "spread_as_percent_of_the_mean_size": 11}}, "explaining_quantities": {"about": "These are for the first supercell, and the charges that came out stable, except those whose energy is only an estimate. Each functional relaxes from the last one's structure, and stops once it's predicted to gain under 8 meV more (16 in r²SCAN, after its first step), so distances may be a few hundredths of an Å off its own minimum, or still the last one's. One k-point can split bonds that should be equal, by as much as 6% for a soft centre in a narrow gap, and so a splitting of that size doesn't show a real distortion. A guest's move off its site may be false too. Orbitals are Kohn–Sham ones at the supercell's one k-point, which misses the band edges, and count from that functional's own valence-band top with no correction for the cell's charge, so they aren't transition levels. The nearest atoms needn't all be bonded.", "host_band_edges_on_r²SCAN's_structure_with_the_mean_potentials_aligned": {"r²SCAN": {"valence_band_top_eV": 0.0, "conduction_band_bottom_eV": 0.57}, "HSE06": {"valence_band_top_eV": -0.23, "conduction_band_bottom_eV": 0.69}}, "host_static_permittivity_in_r²SCAN_principal_values": [12.4, 12.4, 12.4], "r²SCAN": {"moments_and_shares": "within VASP's atomic spheres", "nearest_atoms_of_the_replaced_atom_Å": {"Si": [2.39, 2.39, 2.4, 2.4]}, "by_charge": {"+1": {"is_settled": false, "nearest_atoms_Å": {"Si": [2.68, 2.69, 2.85, 2.85], "Ge": [3.3, 3.32]}, "guest_off_its_site_Å": 0.95, "largest_move_of_a_host_atom_Å": 0.73, "the_cell's_moment_μB": 0, "highest_filled_orbital": {"eV": -0.2, "percent_on_the_guest": 18}, "lowest_empty_orbital": {"eV": 0.32, "percent_on_the_guest": 22}}, "-1": {"nearest_atoms_Å": {"Si": [2.74, 2.78, 2.85, 2.9, 3.12, 3.35], "Ge": [3.24]}, "guest_off_its_site_Å": 0.94, "largest_move_of_a_host_atom_Å": 1.4, "the_cell's_moment_μB": 0, "highest_filled_orbital": {"eV": -0.01, "percent_on_the_guest": 15}, "lowest_empty_orbital": {"eV": 1.0, "percent_on_the_guest": 36}}}}, "HSE06": {"moments_and_shares": "Hirshfeld's and Voronoi's, in our DFT code", "nearest_atoms_of_the_replaced_atom_Å": {"Si": [2.39, 2.39, 2.4, 2.4]}, "by_charge": {"+1": {"is_settled": false, "nearest_atoms_Å": {"Si": [2.69, 2.7, 2.84, 2.85], "Ge": [3.31, 3.32]}, "guest_off_its_site_Å": 0.93, "largest_move_of_a_host_atom_Å": 0.74, "the_cell's_moment_μB": 0, "highest_filled_orbital": {"eV": -0.21, "percent_on_the_guest": 8}, "lowest_empty_orbital": {"eV": 0.62, "percent_on_the_guest": 6}}, "0": {"is_settled": false, "nearest_atoms_Å": {"Si": [2.73, 2.77, 2.82, 2.84, 3.22, 3.37]}, "guest_off_its_site_Å": 0.84, "largest_move_of_a_host_atom_Å": 1.2, "the_cell's_moment_μB": 1, "moment_on_the_guest_μB": 0.06, "highest_filled_orbital": {"eV": -0.08, "percent_on_the_guest": 6}, "lowest_empty_orbital": {"eV": 0.57, "percent_on_the_guest": 5}}, "-1": {"is_settled": false, "nearest_atoms_Å": {"Si": [2.76, 2.78, 2.86, 2.9, 3.15, 3.34], "Ge": [3.24]}, "guest_off_its_site_Å": 0.93, "largest_move_of_a_host_atom_Å": 1.4, "the_cell's_moment_μB": 0, "highest_filled_orbital": {"eV": 0.01, "percent_on_the_guest": 5}, "lowest_empty_orbital": {"eV": 1.38, "percent_on_the_guest": 13}}}}, "DD-RSH-CAM": {"moments_and_shares": "Hirshfeld's and Voronoi's, in our DFT code", "nearest_atoms_of_the_replaced_atom_Å": {"Si": [2.39, 2.39, 2.4, 2.4]}, "by_charge": {"+1": {"nearest_atoms_Å": {"Si": [2.7, 2.7, 2.85, 2.85, 3.35], "Ge": [3.3, 3.31]}, "guest_off_its_site_Å": 0.96, "largest_move_of_a_host_atom_Å": 0.76, "the_cell's_moment_μB": 0, "highest_filled_orbital": {"eV": -0.21, "percent_on_the_guest": 7}, "lowest_empty_orbital": {"eV": 0.66, "percent_on_the_guest": 5}}, "0": {"nearest_atoms_Å": {"Si": [2.74, 2.78, 2.82, 2.85, 3.19, 3.36]}, "guest_off_its_site_Å": 0.86, "largest_move_of_a_host_atom_Å": 1.22, "the_cell's_moment_μB": 1, "moment_on_the_guest_μB": 0.07, "highest_filled_orbital": {"eV": -0.07, "percent_on_the_guest": 6}, "lowest_empty_orbital": {"eV": 0.55, "percent_on_the_guest": 6}}, "-1": {"nearest_atoms_Å": {"Si": [2.76, 2.78, 2.87, 2.9, 3.13, 3.33], "Ge": [3.23]}, "guest_off_its_site_Å": 0.95, "largest_move_of_a_host_atom_Å": 1.42, "the_cell's_moment_μB": 0, "highest_filled_orbital": {"eV": -0.02, "percent_on_the_guest": 5}, "lowest_empty_orbital": {"eV": 1.29, "percent_on_the_guest": 13}}}}}, "structure": {"host": {"relaxed_in": "r²SCAN", "relaxed_by": "our DFT code", "cell": {"a": 3.886, "c": 5.493}, "sites": [["Ge", "1a", 0, 0, 0], ["Si", "1c", 0.5, 0.5, 0.5], ["Si", "2g", 0, 0.5, 0.2549]], "starting_structure": "an ordered model of a disordered alloy, made by putting other elements into a structure from the Materials Project or the Crystallography Open Database and relaxing it with the learned potential PET-OMat"}, "defect_in_r²SCAN": {"supercell_vectors_Å": [[-3.886, -7.771, -5.493], [3.886, -7.771, 5.493], [-7.771, 3.886, 5.493]], "the_16_nearest_atoms_from_the_guest_by_charge_Å": {"+1, not settled": [["Si", 1.74, -0.83, -1.86], ["Si", -0.74, 1.8, 1.85], ["Si", -2.4, -0.66, -1.39], ["Si", -0.64, -2.43, 1.34], ["Ge", 3.22, -0.71, 0.03], ["Ge", -0.65, 3.26, -0.04], ["Si", 1.33, 1.29, 2.8], ["Si", 1.3, 1.24, -2.87], ["Si", 1.32, 3.13, -1.44], ["Si", 3.21, 1.29, 1.36], ["Si", -2.61, 1.24, -2.77], ["Si", 1.25, -2.65, 2.74], ["Si", -2.74, 1.25, 2.83], ["Si", 1.27, -2.82, -2.9], ["Si", 1.31, -0.7, 4.06], ["Si", -2.61, 3.18, -1.43]], "-1": [["Si", 1.67, -0.72, -2.05], ["Si", -0.26, -2.61, 0.91], ["Si", -2.04, -0.67, -1.87], ["Si", -0.26, 2.36, 1.66], ["Si", 1.76, 1.26, 2.25], ["Ge", -0.22, 3.17, -0.63], ["Si", -2.25, 1.17, 2.19], ["Ge", 3.61, -0.71, -0.58], ["Si", 1.68, -2.69, 2.23], ["Si", 3.64, 1.24, 0.81], ["Si", 1.74, 1.22, -3.37], ["Si", 1.71, -0.73, 3.53], ["Si", 1.72, 3.15, -2.02], ["Si", -2.19, -2.71, 2.22], ["Si", -2.2, 1.2, -3.3], ["Ge", -4.1, -0.73, -0.62]]}}}, "notes": {"on all the methods": ["Charges from +1 to −3 were calculated, in a supercell of 48 atoms whose images lie 10.3 Å apart. There, at one mean-value k-point, away from Γ, VASP relaxed 66 defect structures with PBEsol, and then, with r²SCAN, the best at each charge that the defect held. A relaxation stops, often at its first step in the second functional, once it is predicted to gain under 4 meV more in the first or 8 meV in the second (16 after its first step), and that gain is counted. One that runs out of steps may have up to 50 meV left. The size correction (after Kumagai and Oba) uses a static permittivity of 12.4. Of the structures in PBEsol, 36 began from random distortions, at charges of +1, 0 and −1. Where PBEsol left other forms near the best there, the lowest few were relaxed in r²SCAN too. Last, three in PBEsol began from the best structure of a nearby charge. That stage found no clearly lower state that is counted. Since the first supercell's size can decide between close structures, seven more of them, at charges of +1, 0 and −1, were relaxed in r²SCAN in a larger one too. For the charge +1 such a structure lies 0.13 eV (14% of HSE06's gap) below the earlier choice there, and 0.09 eV above it in the first supercell. It takes that one's place in both cells. A structure that was replaced didn't go on to the hybrids, in which it could be the lower. Its best at −3 was so far from stable in PBEsol that it was taken no further.", "The 4f electrons of Er are held in the core, so any band edge, level or trapping that they would bring is left out.", "Only the nearest neighbours are listed, so longer bonds may be left out.", "Every value leaves out spin–orbit coupling, which in r²SCAN narrows the host's gap by 0.04 eV (7%).", "The host was relaxed with its symmetry kept. On a coarser k-mesh that both codes took, VASP's gap with the supercell's PAW files differs from our DFT code's in HSE06 by +0.010 eV (+1.1%), and in DD-RSH-CAM by +0.031 eV (+3.5%).", "DD-RSH-CAM's share of exact exchange comes from the electronic permittivity in r²SCAN, and wasn't made self-consistent. Fitted to the screening in the random-phase approximation on r²SCAN's bands, its inverse range is 1.23 Å⁻¹.", "The search can still miss a lower structure. In 91 settled defects of a random sample, twelve further random starting structures at each charge that they held lowered the least energy at some Fermi level by over 0.1 eV in 11, in r²SCAN's first supercell. The median of those falls was 0.4 eV (17% of the gap), and the largest 1.9 eV. Counting unstable charges too, 27 of 424 states fell by over 0.1 eV. This record's values include no such further random structures.", "To scale any error here, 0.1 eV is 11% of this crystal's gap in HSE06. The tests and other runs of ours that the methods' notes cite mostly used earlier builds of the programs."], "on r²SCAN": ["Aligned by the mean electrostatic potential, HSE06's valence-band top lies 0.23 eV below r²SCAN's, and its conduction-band bottom 0.12 eV above r²SCAN's, whose gap is 0.57 eV with the supercell's settings. Unless it is said below, a deep level stays put while those edges move, so its depth changes by that edge's shift.", "With r²SCAN, VASP also relaxed the states that are stable or nearly so in a larger supercell, of 96 atoms whose images lie 13.5 Å apart, and corrected them likewise. That changed their energies by +0.19 eV at +1, +0.25 eV at 0 and +0.22 eV at −1. In that cell they and the perfect crystal were last relaxed with four k-points in place of one, which by itself changed their energies by up to 0.01 eV, except that a state with a trapped or a widely spread carrier kept one, and takes that change from a state without it. The results include those changes, while the structures and the relaxation that follows a capture are the first cell's. Any other charge takes the change of the nearest one that was repeated, or of that one's earlier structure where the larger cell chose another. Counting from the valence-band top, and with the structures that the larger cell chose, the first cell alone gave (+1/−1) at 0.36 eV. Not all of that is settled. A still larger cell might move the formation energy by up to as much again, either way.", "At a charge of −1, it has 5 Si at 2.74 to 3.12 Å and 1 Ge at 3.24 Å, where Ge had 4 Si at 2.39 Å, and lies 0.9 Å off the site, and one Si atom has moved 1.4 Å away from the defect's site. At a charge of +1, it has 4 Si at 2.68 to 2.85 Å, where Ge had 4 Si at 2.39 Å, and lies 0.9 Å off the site, and 2 Si atoms have moved 0.6 to 0.7 Å away from the defect's site.", "The following capture's numbers are only for information, and aren't settled, since a carrier has a wide orbital, which so small a cell confines. At a charge of 0 the defect can capture an electron from the conduction-band bottom, which frees 0.73 eV. The atoms then move, by 3.5 amu^½ Å in mass-weighted distance. Any error in HSE06's gap passes into these energies. This capture is at the level (0/−1), 0.20 eV above the valence-band top and 0.73 eV below the conduction-band bottom. That isn't among the levels above, since the state at a charge of 0 misses being stable by 0.18 eV where it comes nearest. In that state, with one unpaired electron and 43% of the atoms' spin on one Si and one Er, it has 5 Si at 2.72 to 3.20 Å, where Ge had 4 Si at 2.39 Å, and lies 0.8 Å off the site, and one Si atom has moved 1.2 Å away from the defect's site.", "These numbers aren't settled, and are only for information. With the Fermi level at the valence-band top, the formation energy came out at 2.08 eV at a charge of +1. Counted from the valence-band top, the runs put the level (+1/−1) at 0.38 eV.", "The supercell's shape and volume were held, and the strain around this Er reaches its images, so the formation energies may be too high or too low.", "The energy at a charge of +1 and the levels beside it aren't settled, since they turn on whether one of its orbitals shifts with a band edge from r²SCAN to HSE06.", "The formation energies count from the elements at 0 K, and not from a real growth, since a compound that limits that is held out so that predictions can be checked on it. So they don't tell how readily the defect forms, and may be below zero."], "on HSE06": ["Our DFT code then relaxed the perfect cell and four of the defect's structures in HSE06, on the same lattice. The perfect cell's atoms hardly moved. The valence-band top and the gap of 0.91 eV are HSE06's by our DFT code for the crystal's own cell, whose atoms were relaxed likewise, but on a k-mesh and with its symmetry kept. That narrowed the gap by 0.01 eV.", "A carrier is widely spread in the hybrid. In so small a cell such a hole's exchange with itself and the size correction tend to make its level too deep, and it may really be shallow. The levels beside a charge of +1 aren't settled.", "At each structure's end our DFT code searched for a lower electronic state, with the net spin free. The atoms were held in that search, so it can miss a state that is lower only once they have moved. For the states that count it found none more than 0.03 eV lower.", "With r²SCAN, VASP also relaxed the states that are stable or nearly so in a larger supercell, of 96 atoms whose images lie 13.5 Å apart, and corrected them likewise. That changed their energies by +0.19 eV at +1, +0.25 eV at 0 and +0.22 eV at −1. In that cell they and the perfect crystal were last relaxed with four k-points in place of one, which by itself changed their energies by up to 0.01 eV, except that a state with a trapped or a widely spread carrier kept one, and takes that change from a state without it. HSE06 wasn't run in that cell, and its energies at those charges are given the same changes. Any other charge takes the change of the nearest one that was repeated, or of that one's earlier structure where the larger cell chose another.", "As the Fermi level rises through the gap, the defect's charge seems to go from +1 to 0, then −1. (+1/0) isn't settled, and came out 0.22 eV above the valence-band top and 0.70 eV below the conduction-band bottom. (0/−1) lies 0.34 eV above the valence-band top and 0.57 eV below the conduction-band bottom.", "Counting from the valence-band top, the study from r²SCAN's energies, in HSE06's gap of 0.92 eV on r²SCAN's structure, has (+1/−1) at 0.38 eV. Not all of that study's levels are settled.", "At a charge of −1, it has 6 Si at 2.76 to 3.34 Å and 1 Ge at 3.24 Å, where Ge had 4 Si at 2.39 Å, and lies 0.9 Å off the site, and one Si atom has moved 1.4 Å away from the defect's site. At a charge of 0, with one unpaired electron, it has 5 Si at 2.73 to 3.22 Å, where Ge had 4 Si at 2.39 Å, and lies 0.8 Å off the site, and one Si atom has moved 1.2 Å away from the defect's site. At a charge of +1, it has 4 Si at 2.69 to 2.85 Å, where Ge had 4 Si at 2.39 Å, and lies 0.9 Å off the site, and 2 Si atoms have moved 0.6 to 0.7 Å away from the defect's site.", "The defect's own relaxation in HSE06 gained 0.01 eV at +1, 0.02 eV at 0, 0.01 eV at −1 and 0.01 eV at −2. At a charge of +1 and 0 a carrier has a wide orbital, which in so small a cell gains up to 0.13 eV too much by exchange with itself, so it may be bound that much less.", "The following capture's numbers are only for information, and aren't settled, since a carrier has a wide orbital, which so small a cell confines. At a charge of 0 the defect can capture an electron from the conduction-band bottom, which frees 0.57 eV. The atoms then move, by 3.4 amu^½ Å in mass-weighted distance, and give 0.14 eV to phonons, so the emission peaks at 0.43 eV. By the forces that set off that motion, the phonons' mean energy is 26 meV, and so the Huang–Rhys factor is 5.5. That makes the band 0.14 eV wide at half its height in the cold, and 0.21 eV at 300 K. The two states' parabolas cross 0.33 eV up, which is the classical barrier to capture without light. Any error in HSE06's gap passes into these energies."], "on DD-RSH-CAM": ["Our DFT code then relaxed the perfect cell and four of the defect's structures in DD-RSH-CAM, on the same lattice. The perfect cell's atoms hardly moved. The valence-band top and the gap of 0.86 eV are DD-RSH-CAM's by our DFT code for the crystal's own cell, whose atoms were relaxed likewise, but on a k-mesh and with its symmetry kept. That narrowed the gap by 0.03 eV. DD-RSH-CAM's share of exact exchange falls from 100% at short range to 8% at long range, which is the inverse of the crystal's electronic permittivity, and is half way between at 0.4 Å.", "A carrier is widely spread in the hybrid. In so small a cell such a hole's exchange with itself and the size correction tend to make its level too deep, and it may really be shallow.", "At each structure's end our DFT code searched for a lower electronic state, with the net spin free. The atoms were held in that search, so it can miss a state that is lower only once they have moved. For the states that count it found none more than 0.03 eV lower.", "With r²SCAN, VASP also relaxed the states that are stable or nearly so in a larger supercell, of 96 atoms whose images lie 13.5 Å apart, and corrected them likewise. That changed their energies by +0.19 eV at +1, +0.25 eV at 0 and +0.22 eV at −1. In that cell they and the perfect crystal were last relaxed with four k-points in place of one, which by itself changed their energies by up to 0.01 eV, except that a state with a trapped or a widely spread carrier kept one, and takes that change from a state without it. DD-RSH-CAM wasn't run in that cell, and its energies at those charges are given the same changes. Any other charge takes the change of the nearest one that was repeated, or of that one's earlier structure where the larger cell chose another.", "As the Fermi level rises through the gap, the defect's charge goes from +1 to 0, then −1. (+1/0) lies 0.23 eV above the valence-band top and 0.63 eV below the conduction-band bottom. (0/−1) lies 0.30 eV above the valence-band top and 0.57 eV below the conduction-band bottom.", "Counting from the valence-band top, the study from r²SCAN's energies, in HSE06's gap of 0.9 eV, has (+1/−1) at 0.38 eV. That puts (+1/−1) 0.55 eV below HSE06's conduction-band bottom. Not all of that study's levels are settled.", "At a charge of −1, it has 6 Si at 2.76 to 3.33 Å and 1 Ge at 3.23 Å, where Ge had 4 Si at 2.39 Å, and lies 1.0 Å off the site, and one Si atom has moved 1.4 Å away from the defect's site. At a charge of 0, with one unpaired electron, it has 5 Si at 2.74 to 3.19 Å, where Ge had 4 Si at 2.39 Å, and lies 0.9 Å off the site, and one Si atom has moved 1.2 Å away from the defect's site. At a charge of +1, it has 4 Si at 2.70 to 2.85 Å and 1 Ge at 3.30 Å, where Ge had 4 Si at 2.39 Å, and lies 1.0 Å off the site, and 2 Si atoms have moved 0.7 to 0.8 Å away from the defect's site.", "The defect's own relaxation in DD-RSH-CAM gained 0.01 eV at +1, 0.01 eV at 0, 0.01 eV at −1 and 0.01 eV at −2. At a charge of 0 a carrier has a wide orbital, which in so small a cell gains up to 0.16 eV too much by exchange with itself, so it may be bound that much less.", "The following capture's numbers are only for information, and aren't settled, since a carrier has a wide orbital, which so small a cell confines. At a charge of 0 the defect can capture an electron from the conduction-band bottom, which frees 0.57 eV. The atoms then move, by 3.6 amu^½ Å in mass-weighted distance, and give 0.16 eV to phonons, so the emission peaks at 0.41 eV. By the forces that set off that motion, the phonons' mean energy is 25 meV, and so the Huang–Rhys factor is 6.3. That makes the band 0.15 eV wide at half its height in the cold, and 0.22 eV at 300 K. The two states' parabolas cross 0.27 eV up, which is the classical barrier to capture without light. Any error in DD-RSH-CAM's gap passes into these energies.", "The charge 0 is stable by only 0.03 eV, which is within this method's error, so it may not be stable at all."]}, "run_times": ["HSE06 single point, with a search for lower states, in our DFT code, 2 runs (48 atoms): 63 to 228 s each on 8 vCPUs (AMD EPYC).", "HSE06 relaxation, with a search for lower states, in our DFT code, 5 runs (48 atoms): 68 to 558 s each on 8 vCPUs (AMD EPYC, Intel Xeon).", "HSE06 band edges of the host in our DFT code, 2 runs (4 atoms): 8 to 23 s each on 16 vCPUs (AMD EPYC, Intel Xeon).", "HSE06 relaxation of the host's own cell in our DFT code (4 atoms): 11 s on 8 vCPUs (Intel Xeon).", "DD-RSH-CAM single point, with a search for lower states, in our DFT code, 2 runs (48 atoms): 133 to 173 s each on 8 vCPUs (AMD EPYC, Intel Xeon).", "DD-RSH-CAM relaxation, with a search for lower states, in our DFT code, 5 runs (48 atoms): 107 to 691 s each on 8 vCPUs (AMD EPYC, Intel Xeon).", "DD-RSH-CAM band edges of the host in our DFT code, 2 runs (4 atoms): 10 to 13 s each on 16 vCPUs (AMD EPYC).", "DD-RSH-CAM relaxation of the host's own cell in our DFT code (4 atoms): 11 s on 8 vCPUs (AMD EPYC).", "HSE06 single point of a reference in our DFT code, 2 runs (2 atoms): 21 to 37 s each on 8 vCPUs (AMD EPYC).", "r²SCAN single point, with a search for lower states, in our DFT code, 3 runs (48 atoms): 33 to 115 s each on 8 vCPUs (AMD EPYC, Intel Xeon).", "r²SCAN single point of a reference in our DFT code, 2 runs (2 atoms): 3 to 5 s each on 8 vCPUs (AMD EPYC)."]}